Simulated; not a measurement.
{"formula": "C2H6Br3InSe", "space_group": "Pnma", "property": "refractive index and optical absorption", "method": {"name": "r²SCAN+rVV10 by independent particles, moved to HSE06's gap, without excitons, local fields, phonons or spin–orbit coupling", "program": "dft", "known_error": "In our tests on three crystals of molecules or rare-gas atoms the refractive index was 6 to 9% too high, partly because their relaxed cells are denser than the measured ones."}, "notes": ["The onsets rest on HSE06's gap, which is too narrow in such crystals, and leave out excitons, which lower a real edge and so take back much of that error, or reverse it. In our two tests, that gap lay 0.3 and 0.4 eV above the measured edge of absorption.", "Coordinates of k are in the reciprocal axes of the conventional cell.", "The remaining notes are on the crystal's structure and ground state.", "In a crystal of molecules, the gap in r²SCAN+rVV10 was typically 35 to 45% narrower than by G₀W₀ in our tests."], "structure": {"cell": {"a": 13.412, "b": 10.157, "c": 6.726}, "sites": [["In", "4c", 0.2359, 0.25, 0.1676], ["C", "8d", 0.0673, 0.1078, 0.8266], ["H", "8d", 0.0211, 0.1263, 0.9565], ["H", "8d", 0.0237, 0.1081, 0.6902], ["H", "8d", 0.1089, 0.0166, 0.8409], ["Se", "4c", 0.1641, 0.25, 0.7993], ["Br", "4c", 0.4234, 0.25, 0.1637], ["Br", "8d", 0.1708, 0.0433, 0.3297]], "relaxed_in": "r²SCAN+rVV10", "starting_structure": "a measured one from the Crystallography Open Database"}, "values": {"refractive_index_at_long_wavelengths": 1.85, "electronic_permittivity": 3.42, "refractive_index_at_589_nm": 1.9, "refractive_index_at_589_nm_by_polarisation": {"along a": 1.9, "along b": 1.93, "along c": 1.87}, "birefringence_at_long_wavelengths": 0.063, "birefringence_at_589_nm": 0.058, "abbe_number": 23, "onset_of_direct_absorption_at_1_per_μm_eV": 4.29, "onset_above_band_gap_eV": 0.01, "onset_of_direct_absorption_at_10_per_μm_eV": 4.48, "direct_absorption_at_589_nm_per_μm": 0, "efficiency_of_an_ideal_solar_cell_0.5_μm_thick_by_direct_absorption_percent": 0.0}, "ground_state": {"method": "r²SCAN+rVV10", "program": "dft", "energy_above_hull_meV_per_atom": 43, "magnetic_order": "none"}, "notes_on_the_results": {"notes": ["Every transition is moved up by 0.70 eV, which makes the least direct gap 4.27 eV, as in HSE06. That is also its band gap.", "The transition across r²SCAN+rVV10's least direct gap, at a point near k = (0, 0.22, 0), is weak: its Kane energy 2|p|²/m is 0.04 eV, as a mean over polarisations (0.00 along a, 0.12 along b and 0.00 along c). The first transition at that point whose mean Kane energy is 1 eV or more lies 0.04 eV higher.", "Some polarisation reaches 1 per μm at 4.28 eV, and at 4.55 eV all of them do, a spread of 0.27 eV. By axis, it is first reached at 4.35 eV along a, 4.55 eV along b and 4.28 eV along c.", "Up to 11 eV, the mean ε₂, smoothed by 0.1 eV, has peaks of 3.9 at 4.9 eV, 4.0 at 6.5 eV, 4.2 at 8.4 eV and 3.7 at 9.6 eV."]}, "run_times": {"this_property": ["HSE06 single point with band energies (52 atoms, 8 k-points, bands at 5 k-points): 20 s on 32 vCPUs (AMD EPYC).", "r²SCAN+rVV10 single point with independent-particle optics (52 atoms, 24 k-points, 12-point k-mesh for the optics, 309 bands, k·p interpolation between the k-points): 47 s on 16 vCPUs (AMD EPYC).", "r²SCAN+rVV10 single point with independent-particle optics (52 atoms, 24 k-points, 1 k-point for the optics, 98 empty bands): 27 s on 16 vCPUs (AMD EPYC).", "Together these used 30 vCPU-minutes."]}}